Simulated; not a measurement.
{"formula": "In2Ti2O7", "space_group": "C2/m", "property": "infrared spectrum", "method": {"name": "r²SCAN, from the harmonic vibrations at Γ and the Born charges", "program": "dft", "known_error": "In our tests of r²SCAN on 200 measured infrared and Raman lines of 41 crystals, half of the frequencies were within 1.6% and nine in ten within 7%, soft ones worst, but no intensity was compared with a measurement."}, "notes": ["By symmetry, the optical modes are 8Ag + 7Bg, seen in Raman spectra alone; and 6Au + 9Bu, seen in infrared spectra alone.", "Only a few kinds of bond are examined in naming a mode's motion, so it may also stretch others.", "The lines are at their harmonic, transverse frequencies. Stability away from Γ wasn't calculated. Intensities are areas, averaged over directions and for a mole of the formula as it's written. A relative one has the largest as 100, and is null where symmetry forbids the line. Brackets give the direction of the field that is absorbed. Only the main shares of the kinetic energy are given.", "The remaining notes are on the crystal's structure and ground state.", "In a wide-gap oxide of Ti, V, Nb, Ta, Mo or W, the gap in r²SCAN is typically 0 to 15% below the measured edge of absorption, by our tests."], "caution": "Some of these results are doubtful; see the notes after them.", "structure": {"cell": {"a": 6.493, "b": 9.064, "c": 5.208, "beta": 100.72}, "sites": [["In", "4g", 0, 0.3117, 0], ["Ti", "4i", 0.2501, 0, 0.3994], ["O", "2c", 0, 0, 0.5], ["O", "4i", 0.429, 0, 0.7271], ["O", "8j", 0.2322, 0.1699, 0.2062]], "relaxed_in": "r²SCAN", "starting_structure": "a calculated one, made by putting other elements into a structure from the Materials Project or the Crystallography Open Database and relaxing it with the learned potential PET-OMat"}, "values": {"infrared_active_lines": 15, "strongest_line_cm-1": 629, "its_intensity_km_per_mol": 2860, "total_intensity_km_per_mol": 13421, "highest_polar_longitudinal_frequency_cm-1": 979, "lines": [{"frequency_cm-1": 108, "symmetry": "Bg", "relative_intensity": null, "raman_active": true, "kinetic_energy": "O 72%, Ti 24%", "motion": "turns Ti₂O₇ groups"}, {"frequency_cm-1": 126, "symmetry": "Bg", "relative_intensity": null, "raman_active": true, "kinetic_energy": "In 94%"}, {"frequency_cm-1": 140, "symmetry": "Au (∥ b)", "relative_intensity": 5, "raman_active": false, "kinetic_energy": "O 87%", "motion": "bends Ti₂O₇ groups"}, {"frequency_cm-1": 144, "symmetry": "Bu (⊥ b)", "relative_intensity": 5, "raman_active": false, "kinetic_energy": "O 90%", "motion": "bends Ti₂O₇ groups"}, {"frequency_cm-1": 157, "symmetry": "Ag", "relative_intensity": null, "raman_active": true, "kinetic_energy": "In 77%"}, {"frequency_cm-1": 163, "symmetry": "Bu (⊥ b)", "relative_intensity": 3, "raman_active": false, "kinetic_energy": "Ti 60%, In 29%"}, {"frequency_cm-1": 181, "symmetry": "Bg", "relative_intensity": null, "raman_active": true, "kinetic_energy": "In 82%"}, {"frequency_cm-1": 189, "symmetry": "Au (∥ b)", "relative_intensity": 3, "raman_active": false, "kinetic_energy": "O 85%", "motion": "bends Ti₂O₇ groups"}, {"frequency_cm-1": 245, "symmetry": "Bu (⊥ b)", "relative_intensity": 40, "raman_active": false, "kinetic_energy": "O 68%, In 31%"}, {"frequency_cm-1": 258, "symmetry": "Bu (⊥ b)", "relative_intensity": 8, "raman_active": false, "kinetic_energy": "O 83%", "motion": "bends Ti₂O₇ groups"}, {"frequency_cm-1": 267, "symmetry": "Ag", "relative_intensity": null, "raman_active": true, "kinetic_energy": "O 76%, In 16%"}, {"frequency_cm-1": 300, "symmetry": "Au (∥ b)", "relative_intensity": 4, "raman_active": false, "kinetic_energy": "O 44%, Ti 34%, In 22%", "motion": "stretches In–O"}, {"frequency_cm-1": 306, "symmetry": "Bg", "relative_intensity": null, "raman_active": true, "kinetic_energy": "O 99%", "motion": "bends Ti₂O₇ groups"}, {"frequency_cm-1": 322, "symmetry": "Ag", "relative_intensity": null, "raman_active": true, "kinetic_energy": "O 84%, Ti 16%", "motion": "bends Ti₂O₇ groups"}, {"frequency_cm-1": 330, "symmetry": "Bu (⊥ b)", "relative_intensity": 22, "raman_active": false, "kinetic_energy": "O 58%, Ti 24%, In 18%", "motion": "bends Ti₂O₇ groups"}, {"frequency_cm-1": 338, "symmetry": "Ag", "relative_intensity": null, "raman_active": true, "kinetic_energy": "Ti 54%, O 46%"}, {"frequency_cm-1": 361, "symmetry": "Au (∥ b)", "relative_intensity": 0, "raman_active": false, "kinetic_energy": "O 97%", "motion": "bends Ti₂O₇ groups"}, {"frequency_cm-1": 368, "symmetry": "Bg", "relative_intensity": null, "raman_active": true, "kinetic_energy": "Ti 49%, O 35%, In 17%"}, {"frequency_cm-1": 387, "symmetry": "Ag", "relative_intensity": null, "raman_active": true, "kinetic_energy": "O 63%, Ti 32%", "motion": "bends Ti₂O₇ groups"}, {"frequency_cm-1": 421, "symmetry": "Bu (⊥ b)", "relative_intensity": 48, "raman_active": false, "kinetic_energy": "O 89%", "motion": "bends Ti₂O₇ groups"}, {"frequency_cm-1": 458, "symmetry": "Bg", "relative_intensity": null, "raman_active": true, "kinetic_energy": "O 97%", "motion": "stretches In–O"}, {"frequency_cm-1": 491, "symmetry": "Ag", "relative_intensity": null, "raman_active": true, "kinetic_energy": "Ti 59%, O 41%", "motion": "stretches Ti–O"}, {"frequency_cm-1": 512, "symmetry": "Au (∥ b)", "relative_intensity": 31, "raman_active": false, "kinetic_energy": "O 82%, Ti 18%", "motion": "bends Ti₂O₇ groups"}, {"frequency_cm-1": 572, "symmetry": "Bu (⊥ b)", "relative_intensity": 60, "raman_active": false, "kinetic_energy": "O 80%, Ti 19%", "motion": "stretches Ti–O"}, {"frequency_cm-1": 629, "symmetry": "Bu (⊥ b)", "relative_intensity": 100, "raman_active": false, "kinetic_energy": "O 73%, Ti 26%", "motion": "stretches Ti–O"}, {"frequency_cm-1": 643, "symmetry": "Au (∥ b)", "relative_intensity": 93, "raman_active": false, "kinetic_energy": "O 80%, Ti 20%", "motion": "stretches Ti–O antisymmetrically"}, {"frequency_cm-1": 682, "symmetry": "Ag", "relative_intensity": null, "raman_active": true, "kinetic_energy": "O 82%, Ti 18%", "motion": "stretches Ti–O antisymmetrically"}, {"frequency_cm-1": 746, "symmetry": "Bg", "relative_intensity": null, "raman_active": true, "kinetic_energy": "O 80%, Ti 20%", "motion": "stretches Ti–O antisymmetrically"}, {"frequency_cm-1": 802, "symmetry": "Ag", "relative_intensity": null, "raman_active": true, "kinetic_energy": "O 95%", "motion": "stretches Ti–O"}, {"frequency_cm-1": 881, "symmetry": "Bu (⊥ b)", "relative_intensity": 48, "raman_active": false, "kinetic_energy": "O 96%", "motion": "stretches Ti–O antisymmetrically"}]}, "ground_state": {"method": "r²SCAN", "program": "dft", "energy_above_hull_meV_per_atom": 33, "magnetic_order": "none"}, "notes_on_the_results": {"notes": ["The second strongest line, at 643 cm⁻¹, is 93% as strong as the strongest, so a small error could make them change places.", "The Born charges, as means over directions and each element's atoms, are 3.63 for In, 4.69 for Ti and −2.38 for O. A line's dipole needn't follow from the mean Born charges, since their principal values run from −6.48 to −0.84 for O."]}, "run_times": {"this_property": ["r²SCAN DFPT Γ-point phonons, permittivity and Born charges with their ground state (11 atoms, 64 k-points, further k-points of its own for the field's response): 20 s on 16 vCPUs (AMD EPYC)."]}}